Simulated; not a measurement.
{"material": "amorphous C₅₈Si₁₆N₁₄H₁₂ at 2.920 g/cm³", "nominal_atomic_percent": {"C": 58.0, "H": 12.0, "N": 14.0, "Si": 16.0}, "how_its_cells_were_made": "Learned potentials (NEPs) cooled 6 melts of about 108 atoms (starting temperature 4000 K) at 35 K/ps, at the stated density. Of several coolings of each, the amorphous one of lowest energy was annealed by the learned potential PET-MAD. The amorphous ones were 4 from NEP89. VASP, in r²SCAN+rVV10 without spin, then relaxed each glass's atoms at 0 K. Springs hindered gas molecules from forming while it was hot. The density is an input. So fast a quench leaves far more dangling bonds than a real film has, and the composition may really crystallise or unmix.", "caution": "Some of these results are doubtful; see the notes after them.", "cell": "Number 4 of 4. One cell's values scatter about the glass's.", "atoms_in_the_cell": {"C": 62, "H": 13, "N": 15, "Si": 17}, "structure": {"method": "A learned potential's quench, last relaxed in r²SCAN+rVV10 by our DFT code.", "cubic_cell_side_angstrom": 9.367, "positions_angstrom": {"C": [[5.72, 1.47, 3.91], [6.17, 3.05, 7.94], [4.05, 6.13, 1.66], [3.18, 8.03, 6.03], [3.61, 1.37, 6.82], [3.95, 6.28, 0.21], [9.27, 8.71, 3.55], [0.03, 9.32, 5.86], [9.17, 9.22, 2.27], [3.75, 8.52, 1.7], [5.42, 0.51, 2.89], [0.9, 7.18, 1.37], [2.31, 0.68, 6.56], [1.01, 5.58, 5.15], [6.9, 2.3, 6.83], [1.48, 5.98, 0.56], [4.13, 0.09, 2.73], [1.26, 0.87, 5.71], [8.33, 1.07, 2.4], [3.38, 1.68, 4.22], [4.59, 2.26, 4.2], [4.9, 3.68, 4.1], [8.52, 0.02, 4.59], [2.29, 2.55, 4.29], [6.77, 2.96, 5.45], [0.5, 7.51, 3.79], [1.34, 7.8, 7.48], [3.64, 6.84, 6.79], [6.97, 7.33, 2.99], [3.75, 7.18, 3.88], [4.56, 7.65, 7.83], [5.19, 4.8, 6.39], [3.27, 8.94, 0.41], [2.3, 6.44, 7.62], [4.94, 3.91, 7.58], [5.87, 4.12, 5.17], [0.38, 7.82, 6.24], [3.57, 8.74, 8.34], [8.22, 1.42, 3.96], [4.19, 5.81, 5.91], [3.86, 7.25, 2.41], [1.69, 5.02, 1.65], [3.83, 4.68, 3.79], [2.68, 6.2, 9.03], [3.42, 8.31, 4.72], [2.68, 4.05, 2.07], [2.42, 3.9, 3.67], [9.18, 2.49, 4.47], [3.2, 0.23, 3.9], [3.92, 5.93, 4.55], [6.89, 1.95, 4.36], [1.08, 5.47, 2.76], [1.15, 1.97, 4.77], [2.49, 8.74, 7.19], [0.71, 6.93, 5.06], [1.11, 4.68, 3.93], [0.77, 6.78, 2.66], [5.38, 8.83, 7.25], [4.46, 0.57, 7.85], [9.31, 3.72, 3.53], [0.39, 8.48, 1.13], [4.01, 4.84, 2.27]], "H": [[5.95, 5.48, 6.84], [2.71, 4.02, 6.36], [1.51, 1.75, 2.64], [2.18, 0.12, 3.54], [6.38, 8.87, 7.65], [6.85, 3.71, 8.49], [4.24, 1.45, 5.94], [5.43, 8.87, 6.15], [0.35, 3.28, 2.61], [4.79, 4.56, 8.44], [6.69, 1.23, 6.8], [8.34, 4.85, 5.33], [8.79, 0.36, 6.68]], "N": [[7.84, 5.66, 0.78], [7.09, 6.98, 5.72], [6.83, 7.84, 1.74], [0.56, 0.88, 8.71], [2.37, 2.97, 8.77], [6.97, 3.45, 1.85], [1.86, 1.62, 1.7], [8.93, 5.56, 7.6], [4.63, 2.48, 0.95], [9.04, 3.33, 0.16], [0.55, 3.37, 6.99], [6.91, 1.05, 0.29], [7.83, 7.84, 8.43], [7.07, 5.98, 3.23], [5.12, 6.82, 8.91]], "Si": [[1.09, 5.05, 6.85], [2.95, 2.68, 0.98], [5.33, 3.53, 2.15], [3.33, 3.09, 7.36], [8.25, 6.99, 6.97], [6.83, 6.96, 0.24], [7.95, 2.29, 1.04], [5.48, 1.72, 9.01], [6.84, 8.33, 4.59], [9.12, 5.08, 9.22], [6.78, 0.2, 1.77], [1.68, 0.39, 0.65], [9.36, 8.61, 8.71], [0.74, 2.54, 8.45], [7.92, 4.79, 2.33], [7.08, 5.5, 4.88], [8.49, 3.01, 6.11]]}}, "density": {"method": "It's an input.", "g_per_cm3": 2.92}, "pressure": {"method": "The static pressure at that density, in r²SCAN+rVV10 by our DFT code.", "known_error": "It was within 1.5 GPa of VASP's in 19 films. It depends on the quench, and isn't a prediction of a deposited film's stress.", "caution": "Some of these results are doubtful; see the notes after them.", "gpa": 11.9, "notes_on_the_results": {"caution": ["At this density the quenched network is strongly compressed, so the values below aren't those of a film that is free of stress."]}}, "thermal_conductivity": {"method": "Calculated by the harmonic theory of Allen and Feldman, in r²SCAN+rVV10 without spin, by our plane-wave PAW DFT code. That relaxed the cell's atoms again at its volume, to 0.003 eV/Å, and found its force constants by perturbation theory, at 500 eV and the k-point (¼, ¼, ¼). They were interpolated to 4×4×4 wavevectors. The long-ranged forces of the Born charges are left out in this cell, where the filled and empty levels at that k-point, which may be a defect's, lie within 0.5 eV, and the levels there are smeared by 0.05 eV. A mode's diffusivity sums its couplings to the others by the heat flux, and we gave that sum's delta function a Gaussian's standard deviation of 2.5 meV, which is four spacings of the lower half of the modes. The modes have Bose–Einstein statistics, and the structure is frozen at every temperature. Anharmonicity, the long free paths of sound waves, any electrons' heat and a film's interfaces are left out.", "known_error": "It failed its check, and can read far too low. For 17 films of silicon nitride, silicon and carbon at room temperature, it gave a median 0.7 of the measured value, and 0.4 to 1.0 for eight in ten. It told them apart no better than one constant does. Hydrogenated silicon came out at a third of the measured value, and a bulk diamond-like carbon at under a tenth. Three carbon films read 0.8 to 1.5 at room temperature, and 0.4 to 0.9 at 100 K.", "cautions": ["Some of these results are doubtful; see the notes after them."], "at_300_k_w_per_m_k": 1.45, "along_x_y_and_z_at_300_k_w_per_m_k": [1.15, 1.64, 1.58], "by_temperature_w_per_m_k": {"100 K": 0.436, "150 K": 0.754, "200 K": 1.03, "250 K": 1.27, "300 K": 1.45, "400 K": 1.72, "500 K": 1.9, "600 K": 2.01}, "notes_on_the_results": {"cautions": ["In this cell, halving or doubling the Gaussian changes the value at 100 K by 26%."]}}, "notes_on_the_results": {"caution": ["Some or all of this glass's cells have partly unmixed, into domains about as wide as a cell. So the values can depend on the cell's size, and needn't be a uniform glass's."], "remarks": ["2 of the 6 melts ended with crystallites or stacked layers, and are left out."]}, "run_times": ["r²SCAN+rVV10 relaxation, perturbation theory and Allen–Feldman sums in our DFT code (107 atoms): 368 s on 16 vCPUs (AMD EPYC)."]}